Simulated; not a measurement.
{"step": "Ru(CH3)F4* + H* → RuF4* + CH4*", "face": "RuAl(110)", "about": "Part of a network of reactions for the thermal atomic layer deposition of RuAl on itself. The slab was cut from the crystal at rev-vdW-DF2's lattice (a = 2.993 Å), and is 6.3 Å thick, with its lowest 50% of atoms held and Al and Ru outermost. In rev-vdW-DF2 its surface energy is 42% above that of the lowest face that was tried, (100), at chemical potentials midway between those of the film's equilibria with its two neighbouring solids. In rev-vdW-DF2's tests of this slab with Cl, CO and an adatom, a finer k-mesh than the energies' moved an energy of adsorption by up to 0.007 eV (0.4%), a wider cell (where the site was the same) by 0.01 eV (0.6%), and more held layers by 0.05 eV (2.7%), where the percentages are of those energies' mean size. The clean slab has no moment in rev-vdW-DF2, but r²SCAN+rVV10 has a magnetic state that is 1 meV an atom lower, which isn't used.", "method": "Plane-wave PAW DFT in our DFT code. rev-vdW-DF2 made the structures and vibrations, from starts that learned potentials proposed, and r²SCAN+rVV10, optB88-vdW and RPBE are single points on those structures. optB88-vdW is close kin to rev-vdW-DF2, so their agreement shows little, and RPBE has no dispersion, so it binds large fragments too weakly. A star marks what is adsorbed. Each fragment is alone in its cell on a clean face, where a film that grows is crowded and rough. Energies are electronic, with no zero-point energy unless they say so. The slab is Al32Ru32, with its lowest 32 atoms held, in a cell of 1.01 nm² by 25 Å, with a dipole correction. Its k-mesh is 2×2 shifted for structures and 3×3 for energies, which are extrapolated from a Gaussian smearing of 0.2 eV. Each energy had a search for lower electronic states. rev-vdW-DF2's also tested for a magnet, and the other methods have spin only where it found one. Wavenumbers are with the slab held still, so by the reduced mass the stretch of a bond to one of its atoms is too low, by up to about half where that atom is much the lighter. Reactants and products are each at their lowest found, and apart, from runs that aren't among those timed here. Atoms count as bonded within 1.22 times the sum of their covalent radii plus 0.1 Å, and hollows of different stacking aren't told apart.", "search": "The learned potential PET-MAD began 18 scans and 40 guesses with the bonds half made, and refined the lowest, which it also tried at 24 other places. Another learned potential climbed from 32 copies of the lowest tops. DFT tried 1 of the lowest paths, and a lower one may exist. Moves between sites and conformers are taken to be faster than the step. One calculator jumped between all these structures, which is the likely cause of any warning on its trajectory's energy.", "known_errors": ["Against 15 barriers of small molecules on Ru, Rh, Ir and NiAl, derived from measurements (three are those of functionals that match molecular beams, one of them RPBE), the mean absolute error was 0.41 eV (46% of the mean size) in rev-vdW-DF2, 0.50 (55%) in r²SCAN+rVV10, 0.35 (39%) in optB88-vdW and 0.16 (18%) in RPBE. On average rev-vdW-DF2 put the 7 from the gas 0.56 eV (77%) too low, the 5 splittings on the surface 0.29 eV (31%) too low and the 3 recombinations 0.28 eV (22%) too high. In rev-vdW-DF2, 29 differences between them of over 0.2 eV (0.87 on average) were 58% off, and 86% had the right sign. So rev-vdW-DF2 missed our pass mark (0.2 eV and 25%, with differences under 50% off and 85% right in sign). RPBE met it. Trends between faces are barely tested. No measured case had a halogen, a precursor or a large ligand, or was on Mo or a silicide.", "In all 26 whole reactions that were checked against tabulated enthalpies (of metal halides, carbonyls and RuO₄), all four methods put the way from the gaseous precursor to the film too far uphill, by a mean 1.6 to 1.9 eV a molecule (47% to 57% of the mean size). Their spread doesn't show this error, and how it's shared among the steps is unknown.", "A random 162 steps were searched again on PET-MAD alone, about three times as hard and from another seed. In rev-vdW-DF2 its top was over 0.1 eV lower (about 14% of a typical barrier) in 24, and that much higher in 11. Only 10 of the lower ones were converged saddles that lead to the products, and those were at most 0.5 eV lower.", "As a test of the program alone, VASP made r²SCAN+rVV10 single points on the same structures for 1099 steps of smaller fragments without spin. Its barriers differed from our DFT code's by a mean 0.004 eV (0.6% of their mean size), and by at most 0.03."], "outcome": "On the lowest proposed path DFT found no saddle, and its start relaxed straight to the products. The top is no stationary point: DFT relaxed it with its reacting coordinates held where PET-MAD's path was highest, and with springs on any other bond within the adsorbate that was about to part.", "top_above_the_reactants_eV": {"rev-vdW-DF2": 1.24, "r²SCAN+rVV10": 1.38, "optB88-vdW": 1.2, "RPBE": 1.18, "range": "0.20 eV, 16% of their mean size (0.18 eV without RPBE)"}, "reaction_energy_eV": {"rev-vdW-DF2": -0.26, "r²SCAN+rVV10": -0.09, "optB88-vdW": -0.32, "RPBE": -0.44, "range": "0.35 eV, 126% of their mean size (0.23 eV without RPBE)", "signs": "agree"}, "rates": {"about": "By transition-state theory, at kT/h over the highest in free energy of the top and the two sides, with no tunnelling, diffusion or count of equivalent paths. Where two fragments meet, a constant is per site, and is to be multiplied by both coverages. The adsorbate's atoms vibrate harmonically on a rigid slab, with imaginary modes and those under 50 cm⁻¹ raised to that, which understates the entropy of what is loosely bound.", "°C": [200, 300, 400], "forward": {"rev-vdW-DF2_zero_point_change_to_the_top_eV": 0.02, "rev-vdW-DF2_prefactor_over_the_top_at_300_°C_per_s": "2.2e+13", "log10_rate_constant_per_s": {"rev-vdW-DF2": [-0.1, 2.3, 4.0], "r²SCAN+rVV10": [-1.6, 1.0, 2.9], "optB88-vdW": [0.3, 2.6, 4.2], "RPBE": [0.5, 2.8, 4.4], "range": [2.1, 1.8, 1.5], "range_without_RPBE": [1.9, 1.6, 1.3]}}, "backward": {"rev-vdW-DF2_zero_point_change_to_the_top_eV": -0.06, "rev-vdW-DF2_prefactor_over_the_top_at_300_°C_per_s": "2.7e+11", "log10_rate_constant_per_s": {"rev-vdW-DF2": [-3.9, -1.2, 0.6], "r²SCAN+rVV10": [-3.6, -1.0, 0.8], "optB88-vdW": [-4.0, -1.4, 0.5], "RPBE": [-5.1, -2.3, -0.2], "range": [1.5, 1.3, 1.0], "range_without_RPBE": [0.4, 0.4, 0.3]}}}, "in_rev-vdW-DF2": {"apart": {"Ru(CH3)F4*": "Ru to 2 Al and 1 Ru; F to 1 Al (×4)", "H*": "H to 2 Ru", "RuF4*": "Ru to 4 Al and 1 Ru; F to 1 Al (×4)", "CH4*": "no bond to the slab"}, "along_the_path": {"top": {"eV_against_the_top_on_the_structures_mesh": 0.0, "parting_Ru1–C2_Å": 2.16, "forming_C2–H10_Å": 1.67, "bonded": "Ru to 1 Ru; F to 1 Al (×4)"}, "after": {"eV_against_the_top_on_the_structures_mesh": -1.47, "parting_Ru1–C2_Å": 3.06, "forming_C2–H10_Å": 1.1, "bonded": "Ru to 4 Al and 1 Ru; F to 1 Al (×4)"}}, "at_the_top": {"bonds_to_the_slab_Å": {"Ru1–Ru(s)": [2.5], "F6–Al(s)": [1.82], "F7–Al(s)": [1.82], "F8–Al(s)": [1.82], "F9–Al(s)": [1.82]}, "own_bonds_Å": {"Ru1–C2": 2.16, "Ru1–F6": 2.13, "Ru1–F7": 2.13, "Ru1–F8": 2.13, "Ru1–F9": 2.13, "Ru1–H10": 1.61}, "bader_charge_e": -2.21, "bader_charges_e": {"Ru1": 1.07, "C2": -0.14, "F6": -0.81, "F7": -0.81, "F8": -0.81, "F9": -0.81}, "work_function_eV": {"clean": 4.91, "with_it": 5.13}, "d_band_centre_of_the_bonded_atoms_when_clean_eV": -0.83, "largest_move_of_a_slab_atom_Å": 0.35, "wavenumbers_cm-1": "518i 15 62 63 81 124 146 154 179 203 205 330 331 333 341 356 388 402 409 530 562 895 896 1214 1403 1411 1988 2937 3021 3052", "structure_Å": "Ru1 0.00 0.00 2.12; C2 0.49 0.70 4.10; H3 1.11 0.04 4.71; H4 -0.36 1.07 4.69; H5 1.09 1.56 3.76; F6 0.56 -2.05 2.00; F7 2.12 0.19 1.99; F8 -2.12 -0.17 2.00; F9 -0.53 2.06 2.00; H10 -0.41 -0.59 3.56; Ru(s) 0.00 0.00 -0.38; Al(s) 0.88 -2.50 0.26; Al(s) 2.66 0.02 0.26; Al(s) -2.65 0.00 0.27; Al(s) -0.86 2.51 0.26"}}, "notes_on_the_results": {"doubts": ["RuF4* has a moment, but r²SCAN+rVV10 would make the whole slab a magnet. So that method ran without spin, and its energy includes rev-vdW-DF2's change with spin, of -0.00 eV."]}, "run_times": ["a search for a fragment's poses with the learned potential PET-MAD (73 atoms): 511 s on 16 vCPUs (AMD EPYC).", "a search for a step's saddles with the learned potential PET-MAD (74 atoms): 1,040 s on 16 vCPUs (Intel Xeon).", "rev-vdW-DF2 search for a saddle and its ends in our DFT code, with the learned potential PET-MAD choosing the steps, 2 runs (74 atoms): 401 to 1,698 s each on 16 vCPUs (Intel Xeon).", "rev-vdW-DF2 relaxation of a slab in our DFT code (64 atoms): 22 s on 16 vCPUs (AMD EPYC).", "rev-vdW-DF2 single point on a slab in our DFT code, with a search for lower electronic states, 3 runs (64 to 74 atoms): 15 to 615 s each on 16 vCPUs (AMD EPYC, Intel Xeon).", "r²SCAN+rVV10 single point on a slab in our DFT code, with a search for lower electronic states, 2 runs (64 to 74 atoms): 140 to 202 s each on 16 vCPUs (Intel Xeon).", "optB88-vdW single point on a slab in our DFT code, with a search for lower electronic states, 2 runs (64 to 74 atoms): 29 to 52 s each on 16 vCPUs (AMD EPYC, Intel Xeon).", "RPBE single point on a slab in our DFT code, with a search for lower electronic states, 2 runs (64 to 74 atoms): 24 to 54 s each on 16 vCPUs (AMD EPYC, Intel Xeon).", "searches for saddles and their ends with a learned potential, and not DFT (74 atoms): 58 s on one shared H100.", "rev-vdW-DF2 force constants of an adsorbate by finite differences in our DFT code, 2 runs (74 atoms): 294 to 399 s each on 16 vCPUs (AMD EPYC, Intel Xeon)."]}